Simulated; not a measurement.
{"formula": "Sr2In2Ga", "space_group": "C2/m", "property": "Bader charges", "method": {"name": "r²SCAN, with Bader's analysis of the density", "program": "our DFT code", "known_error": "In our tests on over 100 crystals, our DFT code's and VASP's mean charges of an element differed by 0.01 e in the median, and by about 0.3 e at most, in perchlorates, where our DFT code's match a calculation with all the electrons."}, "notes": ["Sites are numbered by element in the order of the structure's list, and are given only where an element's atoms differ by 0.05 e or more.", "A Bader charge is not an oxidation state: in a salt it's usually smaller, and in an alloy it also counts how the atoms share the space.", "Our own script averages the atoms' charges, and gives any maximum of the density on a bond between two like atoms of a non-metal or metalloid to those atoms.", "Electrons between the atoms, as in an electride, count as an atom's unless the density has a maximum there."], "structure": {"cell": {"a": 11.916, "b": 4.756, "c": 12.03, "beta": 117.22}, "sites": [["Sr", "4i", 0.0056, 0, 0.3336], ["Sr", "4i", 0.1893, 0, 0.1135], ["In", "4i", 0.3452, 0, 0.4474], ["In", "4i", 0.4798, 0, 0.1159], ["Ga", "4i", 0.2882, 0, 0.661]], "relaxed_in": "r²SCAN", "starting_structure": "a calculated one from the Alexandria database"}, "values": {"mean_charges_e": {"Sr": 1.32, "In": -0.92, "Ga": -0.8}, "charges_of_unlike_sites_e": {"In1": -0.54, "In2": -1.29}, "mean_basin_volumes_Å3": {"Sr": 22.2, "In": 38.9, "Ga": 29.3}}, "ground_state": {"method": "r²SCAN", "program": "our DFT code", "energy_above_hull_meV_per_atom": 30, "magnetic_order": "none"}, "run_times": {"this_property": ["Our DFT code, r²SCAN single point with Bader charges (10 atoms, 405 k-points): 18 s on 16 vCPUs (AMD EPYC)."]}}